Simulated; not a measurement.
{"formula": "CoNi2InC", "space_group": "P4/mmm", "property": "optical response and colour of a metal", "method": {"name": "r²SCAN", "program": "dft", "known_error": "In our tests on 21 metals, its reflectance near 633 nm missed the measured one by 4 percentage points in the median, but by 19 to 28 in copper, TiN and AuAl₂, and in an earlier test by 38 in VN."}, "notes": ["The spectrum is that of independent particles, without local fields or spin–orbit coupling. The free electrons' damping isn't calculated, but taken as 0.1 eV. The transitions between bands are smeared by 0.1 eV, and their lifetimes, which would smooth peaks and dips, are left out.", "A reflectance is a flat surface's at normal incidence, and the colour is that of its mirror reflection in daylight. They and ε are means over polarisations. The film is free-standing and has that mean ε, and the sunlight is AM1.5G. The sphere is far smaller than the wavelength, and a value for a range is a mean over photon energy. The dip is the lowest clear local minimum from 390 to 750 nm, and its place is only rough.", "These are the figures of the magnetic order that is given, and can change much with that order. The plasma energy and colour can be far off if the moments are false.", "The lowest plasmon is taken as the first energy at which ε₁ rises through zero with an ε₂ under 2, or under 5 if that zero is sharp. The strongest peak of energy loss can lie far higher. Over 8 eV ε₁ often grazes zero, so the plasmon can be many eV wide, and another zero could have counted. Its energy hasn't been tested against measurement.", "The remaining notes are on the crystal's structure and ground state.", "r²SCAN puts the magnetic metals Cr, Fe and Co too low in energy beside many of their compounds, so one that has been made can seem unstable, most of all where that element is among its competing phases.", "r²SCAN can give a metal moments that are too large, or that the real one lacks, and can choose the wrong order."], "values": {"unscreened_plasma_energy_of_free_electrons_eV": 3.45, "polarisation_of_plasmon_and_onset": "none, as they are those of the mean ε", "lowest_plasmon_eV": 15.29, "interband_onset_eV": null, "reflectance_percent": {"450 nm": 32, "550 nm": 42, "633 nm": 45, "650 nm": 46}, "permittivity_at_633_nm": {"ε1": 2.6, "ε2": 14}, "dip_in_reflectance": {"wavelength_nm": 430, "reflectance_percent": 31}, "interband_ε2": {"0.5 eV": 13, "0.75 eV": 26, "1 eV": 27, "1.25 eV": 24, "1.5 eV": 19, "2 eV": 14, "3 eV": 7.8, "5 eV": 15}, "colour_CIELAB": {"L*": 71, "a*": 0, "b*": 11, "C*": 11}, "sunlight_absorbed_by_an_opaque_piece_percent": 53, "daylight_through_a_10_nm_film_percent": 35, "width_of_hyperbolic_range_eV": 0.0, "absorption_of_a_small_sphere_in_water_um2_per_um3": {"400 to 700 nm": 17, "700 to 1350 nm": 6.1}, "mean_interband_ε2_from_800_to_2500_nm": 23}, "structure": {"cell": {"a": 3.857, "c": 3.796}, "sites": [["Co", "1a", 0, 0, 0], ["Ni", "2e", 0, 0.5, 0.5], ["In", "1c", 0.5, 0.5, 0], ["C", "1b", 0, 0, 0.5]], "relaxed_in": "r²SCAN", "starting_structure": "a calculated one from the Alexandria database"}, "ground_state": {"method": "r²SCAN", "program": "dft", "energy_above_hull_meV_per_atom": 98, "magnetic_order": "ferromagnetic"}, "notes_on_the_results": {"notes": ["The free electrons' plasma energy is 3.45 eV (3.5 across c and 3.4 along c). The mean ε₁ first rises through zero at 0.54 eV, but with an ε₂ of 22 that is too damped to count as a plasmon. The lowest zero that is sharp, or has little loss, is the plasmon at 15.29 eV.", "Up to 8 eV, the mean ε₂ of the transitions between bands has local peaks of 28 at 0.9 eV, 15 at 5.1 eV and 7.4 at 6.6 eV. It is already over 1 at 0.3 eV, the lowest energy that is looked at, so no onset is given. A clear window, in which it stays under 1 just above the plasmon, is looked for only where the plasmon lies under 5 eV.", "At 633 nm, depending on the polarisation, it reflects 44% across c and 47% along c, a contrast of 3 points.", "Between 0.5 and 5 eV, a small sphere of it in water absorbs with its most prominent peak at 2.72 eV, where its cross-section for each volume is 21 μm² per μm³ and ε is 2.8 + 8.9i for the polarisation that absorbs most. By 5 eV that cross-section has risen further, to 31. The sphere's plasmon needs ε₁ near −3.5 and a small ε₂.", "From 1.39 eV to 1.80 eV, ε₁ is negative for one polarisation and positive for another, and that is the widest of several such stretches. But to count as hyperbolic it has to be larger in size than ε₂ in both, and no such range is 0.05 eV wide. Within that stretch it comes nearest at 1.56 eV, where ε is −1.8 + 20i across c and 8.3 + 16i along c."]}, "run_times": {"this_property": ["r²SCAN single point with independent-particle optics (5 atoms, 1,458 k-points, 71 bands, k·p interpolation between the k-points, spin-polarised): 2.1 min on 4 vCPUs (AMD EPYC)."]}}